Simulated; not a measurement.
{"material": "Fe(110) on HfN(001) (rock salt structure)", "family": "metal films on conducting carbides and nitrides", "design": {"metal": "Fe(110)", "substrate": "HfN(001)"}, "interface": "Fe(110) on HfN(001) (rock salt structure)", "metal_structure": "bcc", "model": "A clean film on a clean face, at 0 K. It is strained to a common cell with at least six of its atoms to a layer, and never to a smaller one or a multiple of that, even where the two lattices match, so it usually meets the face at many different sites. The work of adhesion is the work to part them, or twice the metal's surface energy if that is less. The contact angle follows from it by the Young–Dupré equation.", "method": "r²SCAN+rVV10 with PAW at 450 eV, in the DFT code. The learned potential PET-MAD searched for the face's reconstruction and the film's placing, and DFT relaxed the lowest that it found, with the ceramic's lower half held and the film's outer layers rigid. There is no dipole correction. Each material's crystal and surface energy, and an insulator's band edges, were calculated once beforehand, and aren't among this design's timed runs.", "check_against_measurements": {"summary": "The work of adhesion was compared with published wetting, mostly read at second hand (Samsonov 1980, Xiao 1996, Nicholas 1998, Frage 2002, and others). Nearly all is of liquid drops, whose works were divided by 0.78, the median ratio of the liquids' measured tensions to the calculated surface energies. Only six pairs on these crystals were scored, too few for a verdict. Changes between Ag, Cu, Co and Ni on TiN were 0.89 J/m² off, against 1.68 for predicting none. The one change of substrate was 2.7 J/m² off, against a single doubtful angle for Co on ZrN, so the least change is supported only for a change of metal. On TiN and TiC, Ag, Cu, Co and Sn came out 0.5 to 1.2 J/m² too high. Pairs that reacted in the laboratory or were disputed were left out, though some are allowed here, such as Co on TiC. The angle was not scored, and the height is unchecked. Those six are all on the rock salt structure. Two that were found later, Cu on Mo₂C and Ag on Ti₂SnC, were missed by 0.1 and 0.2 J/m². The second was calculated to wet fully, so its value is just twice silver's surface energy. The other structures are unchecked, as are films of Sb, Bi and compounds.", "properties": {"work of adhesion": {"bar": "missed, with an error in a change of 1.30 J/m² where at most 0.45 was allowed, on 4 independent changes where 8 were needed", "least_change_taken_as_resolved": "1.5 J/m²"}}}, "warnings": ["PET-MAD has no spin and distorts iron films, so this placing is little better than random. A defect left in the film can lower the work by about 0.25 J/m².", "The pair was screened for reactions by a potential with no spin, which can miss this metal's."], "caution": "Some of these results are doubtful; see the notes after them.", "work_of_adhesion_J_per_m2": 3.35, "work_to_part_J_per_m2": 3.35, "work_to_part_before_sides_relax_J_per_m2": 4.66, "work_to_part_by_PET_MAD_J_per_m2": 3.52, "given_back_as_sides_relax_J_per_m2": {"film": 0.67, "ceramic": 0.64}, "contact_angle_degrees": 80, "metal_surface_energy_J_per_m2": 2.84, "ceramic_surface_energy_mean_of_both_faces_J_per_m2": 2.04, "first_layer_above_highest_ceramic_atom_angstrom": 2.26, "first_layer_to_nearest_ceramic_atom": {"Fe–N": {"least_angstrom": 2.17, "mean_angstrom": 2.83, "film_atoms": 9, "film_atoms_near_the_least": 4, "near_means_within_angstrom": 0.35}, "Fe–Hf": {"least_angstrom": 2.61, "mean_angstrom": 2.74, "film_atoms": 9, "film_atoms_near_the_least": 9, "near_means_within_angstrom": 0.35}}, "in_the_top_angstrom_of_a_cell_of_the_bare_face": "1 N and 1 Hf", "area_angstrom2": 51.0, "film_principal_strains": [0.0209, -0.0375], "angle_as_laid_between_film_shortest_in_plane_bond_and_face_shortest_repeat_degrees": 8.1, "k_mesh": [4, 4, 1], "structure_relaxed_by_PET_MAD": {"cell_angstrom": [[3.193, 6.385, 0.0], [-6.385, 3.193, 0.0], [0.0, 0.0, 25.819]], "elements": ["N", "N", "N", "N", "N", "Hf", "Hf", "Hf", "Hf", "Hf", "N", "N", "N", "N", "N", "Hf", "Hf", "Hf", "Hf", "Hf", "N", "N", "N", "N", "N", "Hf", "Hf", "Hf", "Hf", "Hf", "N", "N", "N", "N", "N", "Hf", "Hf", "Hf", "Hf", "Hf", "Fe", "Fe", "Fe", "Fe", "Fe", "Fe", "Fe", "Fe", "Fe", "Fe", "Fe", "Fe", "Fe", "Fe", "Fe", "Fe", "Fe", "Fe", "Fe", "Fe", "Fe", "Fe", "Fe", "Fe", "Fe", "Fe", "Fe", "Fe", "Fe", "Fe", "Fe", "Fe", "Fe", "Fe", "Fe", "Fe"], "positions_angstrom": [[-1.596, 4.788, 5.5], [-1.596, 7.981, 5.5], [-4.789, 4.788, 5.5], [1.596, 4.788, 5.5], [-1.596, 1.596, 5.5], [-3.192, 3.192, 5.663], [-3.192, 6.385, 5.663], [-3.192, 9.578, 5.663], [0.0, 3.192, 5.663], [0.0, 6.385, 5.663], [-3.193, 3.193, 7.816], [-3.193, 6.385, 7.816], [0.0, 0.0, 7.816], [-0.0, 3.193, 7.816], [-0.0, 6.385, 7.816], [-1.596, 4.789, 7.816], [-1.596, 7.982, 7.816], [-4.789, 4.789, 7.816], [1.596, 4.789, 7.816], [-1.596, 1.596, 7.816], [-1.591, 4.786, 10.156], [-1.601, 7.989, 10.128], [-4.781, 4.786, 10.153], [1.595, 4.798, 10.144], [-1.594, 1.6, 10.163], [-3.181, 3.183, 10.083], [-3.202, 6.381, 10.059], [-0.008, 0.027, 10.076], [-0.006, 3.181, 10.096], [0.005, 6.395, 10.075], [-3.195, 3.156, 12.296], [-3.198, 6.388, 12.228], [3.195, 6.428, 12.285], [0.028, 3.185, 12.3], [-0.017, 6.396, 12.286], [-1.597, 4.811, 12.486], [-1.617, 7.988, 12.414], [-4.767, 4.77, 12.537], [1.618, 4.814, 12.46], [-1.614, 1.604, 12.676], [1.462, 10.403, 14.818], [1.635, 7.814, 15.169], [4.484, 11.747, 14.936], [-1.034, 11.318, 15.03], [-0.371, 9.098, 14.408], [2.63, 12.887, 14.313], [3.587, 9.669, 14.287], [-2.883, 9.469, 14.335], [0.032, 13.093, 14.211], [3.061, 10.654, 16.479], [3.426, 8.332, 16.353], [2.637, 5.986, 16.534], [1.015, 11.876, 16.422], [0.712, 9.317, 16.61], [0.165, 6.761, 16.495], [-1.087, 13.215, 16.432], [-1.531, 9.81, 16.447], [-1.973, 7.696, 15.922], [1.713, 10.543, 18.3], [1.358, 8.06, 18.3], [4.196, 11.962, 18.3], [-0.416, 11.607, 18.3], [-0.77, 9.124, 18.3], [2.067, 13.026, 18.3], [3.841, 9.479, 18.3], [-2.899, 10.188, 18.3], [-0.061, 14.091, 18.3], [2.954, 11.253, 20.319], [2.6, 8.77, 20.319], [2.245, 6.286, 20.319], [0.826, 12.317, 20.319], [0.471, 9.834, 20.319], [0.116, 7.351, 20.319], [-1.302, 13.381, 20.319], [-1.657, 10.898, 20.319], [-2.012, 8.415, 20.319]]}, "structure_relaxed_by_DFT": {"cell_angstrom": [[3.193, 6.385, 0.0], [-6.385, 3.193, 0.0], [0.0, 0.0, 25.819]], "elements": ["N", "N", "N", "N", "N", "Hf", "Hf", "Hf", "Hf", "Hf", "N", "N", "N", "N", "N", "Hf", "Hf", "Hf", "Hf", "Hf", "N", "N", "N", "N", "N", "Hf", "Hf", "Hf", "Hf", "Hf", "N", "N", "N", "N", "N", "Hf", "Hf", "Hf", "Hf", "Hf", "Fe", "Fe", "Fe", "Fe", "Fe", "Fe", "Fe", "Fe", "Fe", "Fe", "Fe", "Fe", "Fe", "Fe", "Fe", "Fe", "Fe", "Fe", "Fe", "Fe", "Fe", "Fe", "Fe", "Fe", "Fe", "Fe", "Fe", "Fe", "Fe", "Fe", "Fe", "Fe", "Fe", "Fe", "Fe", "Fe"], "positions_angstrom": [[-1.596, 4.788, 5.5], [-1.596, 7.981, 5.5], [-4.789, 4.788, 5.5], [1.596, 4.788, 5.5], [-1.596, 1.596, 5.5], [-3.192, 3.192, 5.663], [-3.192, 6.385, 5.663], [-3.192, 9.578, 5.663], [0.0, 3.192, 5.663], [0.0, 6.385, 5.663], [-3.193, 3.193, 7.816], [-3.193, 6.385, 7.816], [0.0, 0.0, 7.816], [0.0, 3.193, 7.816], [0.0, 6.385, 7.816], [-1.596, 4.789, 7.816], [-1.596, 7.982, 7.816], [-4.789, 4.789, 7.816], [1.596, 4.789, 7.816], [-1.596, 1.596, 7.816], [-1.591, 4.788, 10.148], [-1.596, 7.982, 10.143], [-4.784, 4.79, 10.165], [1.597, 4.791, 10.173], [-1.593, 1.592, 10.167], [-3.188, 3.188, 10.038], [-3.198, 6.391, 10.064], [-0.001, 0.012, 10.075], [0.006, 3.181, 10.077], [0.006, 6.382, 10.06], [-3.181, 3.186, 12.177], [-3.185, 6.416, 12.261], [3.194, 6.406, 12.271], [0.02, 3.168, 12.278], [-0.018, 6.362, 12.261], [-1.607, 4.773, 12.426], [-1.585, 7.99, 12.429], [-4.733, 4.759, 12.513], [1.593, 4.811, 12.503], [-1.635, 1.618, 12.543], [1.105, 10.369, 14.975], [1.346, 7.724, 15.131], [4.684, 11.284, 15.142], [-1.157, 11.286, 15.135], [-0.854, 8.745, 14.953], [2.743, 12.536, 14.492], [3.251, 9.431, 14.448], [-3.067, 9.648, 14.503], [0.249, 13.07, 14.438], [2.808, 10.903, 16.86], [2.498, 8.502, 16.956], [2.075, 6.024, 17.058], [0.661, 11.913, 16.921], [0.266, 9.437, 17.007], [-0.112, 6.965, 16.952], [-1.468, 12.941, 16.967], [-1.919, 10.372, 17.056], [-2.307, 7.958, 16.802], [1.515, 10.163, 19.008], [1.16, 7.68, 19.008], [3.998, 11.582, 19.008], [-0.614, 11.227, 19.008], [-0.968, 8.744, 19.008], [1.869, 12.646, 19.008], [3.643, 9.099, 19.008], [-3.097, 9.808, 19.008], [-0.259, 13.71, 19.008], [2.756, 10.872, 21.027], [2.402, 8.389, 21.027], [2.047, 5.906, 21.027], [0.628, 11.936, 21.027], [0.273, 9.453, 21.027], [-0.082, 6.97, 21.027], [-1.5, 13.001, 21.027], [-1.855, 10.518, 21.027], [-2.21, 8.034, 21.027]]}, "notes_on_the_results": {"warnings": ["The first layer's atoms have moved sideways against one another by 0.5 Å in rms, so that layer has turned or rearranged under the rest of the film, and the results are for that structure. In PET-MAD this placing takes 3.52 J/m² to part, against a median of 3.49 for all 16."]}, "run_times": ["search of a film's placings with PET-MAD (76 atoms): 74 s on 16 vCPUs (AMD EPYC).", "r²SCAN+rVV10 relaxation of a slab, 6 runs (36 to 76 atoms): 25 to 4,728 s each on 16 vCPUs (AMD EPYC, Intel Xeon)."]}